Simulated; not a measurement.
{"formula": "Cs2KAlCl6", "space_group": "Fm-3m", "property": "spin–orbit splittings at the band edges", "method": {"name": "r²SCAN with spin–orbit coupling", "program": "dft", "known_error": "In our tests on 11 semiconductors with no atom heavier than tellurium, r²SCAN's split-off energies were typically 5% under the measured ones (in Carrier and Wei, arXiv:cond-mat/0403409), while its gaps are usually too narrow, and its spin splittings have had only one test against measurement (Sakano et al., arXiv:1205.3005)."}, "notes": ["The bands, and so the gap, were made self-consistent with spin–orbit coupling, with no atom moved.", "The crystal has an inversion, which with time reversal keeps every level twofold, so no band's spins are split.", "The remaining notes are on the crystal's structure and ground state.", "The gap of a halide in r²SCAN+rVV10 is typically 25 to 35% too narrow, by our tests."], "structure": {"cell": {"a": 10.535}, "sites": [["Cs", "8c", 0.25, 0.25, 0.25], ["K", "4a", 0, 0, 0], ["Al", "4b", 0.5, 0.5, 0.5], ["Cl", "24e", 0.2789, 0, 0]], "relaxed_in": "r²SCAN+rVV10", "starting_structure": "a calculated one from the Open Quantum Materials Database"}, "values": {"r²SCAN_gap_without_the_coupling_eV": 5.58, "r²SCAN_gap_with_the_coupling_eV": 5.55, "valence_top_at": "Γ", "conduction_bottom_at": "Γ", "valence_split_off_energy_eV": 0.066, "valence_spin_splitting_meV": 0, "valence_spin_splitting_coefficient_α_eV_Å": 0, "conduction_spin_splitting_meV": 0, "conduction_spin_splitting_coefficient_α_eV_Å": 0}, "ground_state": {"method": "r²SCAN+rVV10", "program": "dft", "energy_above_hull_meV_per_atom": 0, "magnetic_order": "none"}, "notes_on_the_results": {"notes": ["Without the coupling, the valence edge at Γ is a threefold level. With it, the edge there is fourfold, counting spins, and a twofold level lies 66 meV lower, which is the split-off energy.", "Without the coupling, the conduction edge isn't a threefold level that lies clear of the other bands, so it gets no split-off energy."]}, "run_times": {"this_property": ["r²SCAN single point, 2 runs (10 atoms): 3 s (3×3×3 k-mesh) and 4 s (5×5×5 k-mesh) on 4 vCPUs (AMD EPYC).", "r²SCAN single point with band energies, 2 runs (10 atoms, 3×3×3 k-mesh): 3 s (bands at 2 k-points) and 5 s (bands at 20 k-points) on 4 vCPUs (AMD EPYC).", "r²SCAN+SOC single point with band energies (10 atoms, 3×3×3 k-mesh, with a search for the band edges over many further k-points): 5 s on 16 vCPUs (AMD EPYC).", "Together these used 2.3 vCPU-minutes."]}}